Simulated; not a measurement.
{"formula": "UReB4", "space_group": "Pbam", "property": "Bader charges", "method": {"name": "r²SCAN, with Bader's analysis of the density", "program": "our DFT code", "known_error": "In our tests on over 100 crystals, our DFT code's and VASP's mean charges of an element differed by 0.01 e in the median, and by about 0.3 e at most, in perchlorates, where our DFT code's match a calculation with all the electrons."}, "notes": ["Sites are numbered by element in the order of the structure's list, and are given only where an element's atoms differ by 0.05 e or more.", "A Bader charge is not an oxidation state: in a salt it's usually smaller, and in an alloy it also counts how the atoms share the space.", "Our own script averages the atoms' charges, and gives any maximum of the density on a bond between two like atoms of a non-metal or metalloid to those atoms.", "Electrons between the atoms, as in an electride, count as an atom's unless the density has a maximum there.", "The values leave out spin–orbit coupling.", "The remaining notes are on the crystal's structure and ground state.", "A partly filled 5f shell has several states in r²SCAN, and a calculation can end in one that is up to 0.1 eV per atom above the lowest, with another gap and another ranking of the magnetic orders. In our tests, r²SCAN's volumes for metals with moments on uranium ran from 4% too small to 7% too large.", "DFT can miss strong correlation in the 5f bands of uranium, so the real states at the Fermi level may be quite different.", "r²SCAN can give a metal moments that are too large, or that the real one lacks, and can choose the wrong order."], "caution": "The crystal's structure or ground state is in some doubt; see the notes after the results.", "values": {"mean_charges_e": {"U": 1.69, "Re": 0.31, "B": -0.5}, "charges_of_unlike_sites_e": {"B1": -0.48, "B2": -0.53, "B3": -0.47, "B4": -0.52}, "mean_basin_volumes_Å3": {"U": 16.6, "Re": 14.0, "B": 7.8}}, "structure": {"cell": {"a": 5.935, "b": 11.52, "c": 3.623}, "sites": [["U", "4g", 0.126, 0.1494, 0], ["Re", "4g", 0.1381, 0.4062, 0], ["B", "4h", 0.027, 0.6916, 0.5], ["B", "4h", 0.1147, 0.5465, 0.5], ["B", "4h", 0.1334, 0.9672, 0.5], ["B", "4h", 0.2123, 0.8119, 0.5]], "relaxed_in": "r²SCAN", "starting_structure": "a calculated one from the Materials Project"}, "ground_state": {"method": "r²SCAN", "program": "our DFT code", "energy_above_hull_meV_per_atom": 0, "magnetic_order": "antiferromagnetic"}, "notes_on_the_results": {"notes": ["The remaining notes are on the crystal's structure and ground state.", "The ground state's moments on uranium are the spins alone, without the orbital moments that spin–orbit coupling brings. The real moments on uranium, and their order, may be quite different, and in many such metals they vanish."]}, "run_times": {"this_property": ["Our DFT code, r²SCAN single point with Bader charges (48 atoms, 240 k-points, spin-polarised): 3.5 min on 16 vCPUs (AMD EPYC)."]}}